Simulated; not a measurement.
{"formula": "ZrSn2Br8", "space_group": "C2/m", "property": "band gap", "method": {"name": "HSE06, without phonons or spin–orbit coupling, but for the values that name the coupling", "program": "dft", "known_error": "In our tests on 31 oxides and halides of Zn, Cd, Ga, In, Ge, Sn or Sb, HSE06's gap was nearly always narrower than the measured one, by 0.55 eV on average."}, "notes": ["HSE06's band edges were sought on its k-mesh, at points where the ground state's bands lie at or near their edges, and where its own levels pointed to a narrower gap. So a place that symmetry doesn't fix is usually taken from those bands, and is only rough.", "The change that spin–orbit coupling makes to the gap is from HSE06 made self-consistent with it.", "Coordinates of k are in the reciprocal axes of the conventional cell."], "values": {"band_gap_eV": 2.85, "gap_type": "indirect", "valence_top_at": "near k = (0.41, 0.47, −0.43)", "conduction_bottom_at": "zone-boundary point k = (1, 0, −0.5)", "least_direct_gap_eV": 3.01, "least_direct_gap_at": "zone-boundary point k = (1, 0, −0.5)", "band_gap_with_spin_orbit_eV": 2.81, "least_direct_gap_with_spin_orbit_eV": 2.97}, "structure": {"cell": {"a": 12.114, "b": 9.335, "c": 6.71, "beta": 109.65}, "sites": [["Zr", "2a", 0, 0, 0], ["Sn", "4i", 0.3295, 0, 0.5179], ["Br", "4i", 0.1195, 0, 0.75], ["Br", "4i", 0.4228, 0, 0.2066], ["Br", "8j", 0.1462, 0.1979, 0.2334]], "relaxed_in": "r²SCAN+rVV10", "starting_structure": "a calculated one from the Alexandria database"}, "ground_state": {"method": "r²SCAN+rVV10", "program": "dft", "energy_above_hull_meV_per_atom": 45, "band_gap_eV": 2.27, "band_gap_with_spin_orbit_eV": 2.23, "magnetic_order": "none"}, "run_times": {"this_property": ["HSE06 single point with band energies, 2 runs (11 atoms): 19 s (12 k-points, bands at 2 k-points) and 31 s (36 k-points, bands at 5 k-points) on 16 vCPUs (Intel Xeon).", "HSE06+SOC single point with band energies (11 atoms, 12 k-points, bands at 2 k-points): 86 s on 16 vCPUs (Intel Xeon).", "Together these used 36 vCPU-minutes."]}}